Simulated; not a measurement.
{"formula": "CrCo2Rh", "space_group": "I-4m2", "property": "magnetocrystalline anisotropy and orbital moments", "method": {"name": "r²SCAN with spin–orbit coupling, in the projected form, by second variation, summed by tetrahedra", "program": "dft", "known_error": "On 20 ferromagnetic metals in our tests, given their measured structures and orders, it had the measured easy direction for 16 and the anisotropy constant within a factor of two for 10, but another order can reverse its sign. r²SCAN has no unique form for spins that can tilt. On 60 random magnets with small cells, in the DFT code but with smearing, older PAW data and coarser k-meshes, the spin–orbit part in its multicollinear form, which we trust less, differed from the projected form's by a median of 21%, and had the other sign for 6. In the projected form, second variation came within 10% of self-consistent runs for 56 of the 58 of those that had both."}, "notes": ["In the calculated order, spins are opposed in all of the Co2–Cr pairs at 2.58 Å and in all of the Co1–Cr pairs at 2.61 Å. An element's sites are numbered as they come in the structure. The real crystal's pattern can be another.", "Spin–orbit coupling is added to the collinear state by second variation. In r²SCAN the spin moments within atomic spheres are Cr −2.84, Co1 1.92, Co2 1.81, Rh 0.54 μB. The magnetic atoms are taken to be those of Cr, Co1 and Co2.", "The anisotropy is for 0 K, and includes the dipolar energy. We haven't tested the orbital moments against measurements.", "The remaining notes are on the crystal's structure and ground state.", "r²SCAN puts the magnetic metals Cr, Fe and Co too low in energy beside many of their compounds, so one that has been made can seem unstable, most of all where that element is among its competing phases.", "r²SCAN can give a metal moments that are too large, or that the real one lacks, and can choose the wrong order."], "values": {"anisotropy_constant_MJ_per_m3": -0.64, "anisotropy_energy_meV_per_magnetic_atom": -0.065, "easy_plane_at_right_angles_to": "c", "direction_is_clear_of_the_k_point_error": true, "field_that_turns_it_out_of_the_plane_T": 6.9, "spin_magnetisation_T": 0.23, "orbital_moments_μB": {"spins along c": {"Co1": 0.085, "Co2": 0.087, "Rh": 0.047}, "spins along a": {"Co1": 0.081, "Co2": 0.089, "Rh": 0.048}}}, "structure": {"cell": {"a": 3.694, "c": 7.178}, "sites": [["Cr", "2a", 0, 0, 0], ["Co", "2b", 0, 0, 0.5], ["Co", "2c", 0, 0.5, 0.25], ["Rh", "2d", 0, 0.5, 0.75]], "relaxed_in": "r²SCAN", "starting_structure": "a calculated one from the Alexandria database"}, "ground_state": {"method": "r²SCAN", "program": "dft", "energy_above_hull_meV_per_atom": 124, "magnetic_order": "ferrimagnetic"}, "notes_on_the_results": {"notes": ["The spins lie in the plane at right angles to c. Along c they cost 0.065 meV per magnetic atom more, so K = −0.64 MJ/m³, to within about 0.02 from the k-points and how they are summed.", "In meV per magnetic atom, the energy along a less that along c is made of −0.071 from spin–orbit coupling in second variation with smearing, +0.000 from removing the smearing and +0.005 from the dipolar fields between the atoms (without a sample's shape). Half the change in each element's spin–orbit energy is Cr −0.020, Co +0.133, Rh −0.179. That splits what two elements cause together equally between them, and would add up to the first part if second order were exact.", "Orbital moments are means over a site's atoms, projected on orthogonalised (Löwdin) atomic orbitals, in second variation, and positive where parallel to the atom's spin.", "As a magnet it has no easy axis, and so no magnetic hardness.", "The dipolar part is summed over the spin density of the run without spin–orbit coupling. It leaves out each atom's field on itself, taking an atom to be all the points that lie nearest to it.", "In its projected form, r²SCAN sees the spin density only along the direction that is being tested, so a tilt of the spins away from that direction has no exchange field.", "The finest k-mesh has 23,328 points. The directions' energies are summed on it by tetrahedra, which have no smearing but converge more slowly with the k-mesh. The density, the spin and orbital moments and the elements' shares have a Gaussian smearing of 0.1 eV. The PAW data and the cutoff, of 561 eV, are the defaults of the DFT code."]}, "run_times": {"this_property": ["r²SCAN single point (4 atoms, 864 k-points, spin-polarised): 19 s on 4 vCPUs (Intel Xeon).", "NumPy and SciPy, dipolar sum over the spin density: 2 s on 4 vCPUs (Intel Xeon).", "r²SCAN single point with force-theorem magnetic anisotropy, continued from the converged state, 2 runs (4 atoms, 864 k-points, spin-polarised): 2.3 min (6,912-point k-mesh for the non-self-consistent bands) and 4.7 min (23,328-point k-mesh for the non-self-consistent bands) on 4 vCPUs (Intel Xeon).", "Together these used 29 vCPU-minutes."]}}